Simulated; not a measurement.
{"formula": "CoGa3", "space_group": "P4_2/mnm", "property": "the formation energy and the cohesive energy", "method": {"name": "the RPA on formation and cohesion, starting from the crystal as relaxed in r²SCAN", "program": "VASP 6.6.1", "as_run": ["VASP calculated the energy by the RPA, with exact exchange, on r²SCAN's orbitals, for the structure that r²SCAN relaxed, and moved no atom."], "by_quantity": ["formation energy: RPA; from ferromagnetic hcp Co", "cohesive energy: RPA"], "in_general": "Exact exchange plus correlation in the random-phase approximation (RPA), on r²SCAN's orbitals, for the relaxed crystal, its elements and most free atoms, without vibrations. It takes metals and magnets. In our tests it missed 41 measured formation enthalpies by 0.05 eV per atom on average, and r²SCAN by 0.07. Twelve light insulators' cohesive energies were 0.1 to 0.4 eV per atom below the measurements in Goldzak et al. (2022). VASP gives the exchange and correlation energies. In a second check, our DFT code repeats them for the crystal and most elements, but no free atom. Our own scripts combine and extrapolate runs with several cutoffs, k-meshes, boxes and frozen cores.", "caveats": ["The error is judged from the changes with the k-mesh and from tests against a second program. The cohesive energy's error also has an allowance for the free atoms, which is largest, and partly a guess, for an open d shell. Both errors leave out the RPA's own error.", "The RPA's orbitals, r²SCAN's and not PBEsol's, were chosen here partly because they matched measured energies and volumes slightly better, in tests that may have included this crystal."]}, "notes": ["VASP calculated the energy by the RPA, with exact exchange, on r²SCAN's orbitals, for the structure that r²SCAN relaxed, and moved no atom.", "The exact exchange has a correction for the frozen outer core of Ga, from separate runs with and without those shells in the valence.", "The error is judged from the changes with the k-mesh and from tests against a second program. The cohesive energy's error also has an allowance for the free atoms, which is largest, and partly a guess, for an open d shell. Both errors leave out the RPA's own error. Between two forms of one formula the elements cancel, which usually leaves an error of 0.01 to 0.025 eV per atom. The calculations went as far as 27 k-points for CoGa₃, with reduced cutoffs on the finest mesh."], "values": {"formation_energy_by_the_RPA_in_eV_per_atom": "-0.25 (from ferromagnetic hcp Co)", "cohesive_energy_by_the_RPA_in_eV_per_atom": 3.35}, "structure": {"cell": {"a": 6.179, "c": 6.404}, "sites": [["Co", "4f", 0.1561, 0.1561, 0], ["Ga", "4c", 0, 0.5, 0], ["Ga", "8j", 0.3481, 0.3481, 0.2578]], "relaxed_in": "r²SCAN", "starting_structure": "a measured one from the Crystallography Open Database"}, "notes_on_the_results": {"notes": ["Formation energy by the RPA: −0.25 ± 0.04 eV per atom, from ferromagnetic hcp Co (space group P6_3/mmc) and α-Ga (space group Cmce), whose energies were found beforehand. r²SCAN makes the moments of metallic Co too large, so the magnetic part of its energy is the RPA's on PBEsol's orbitals, which in VASP raises the metal's energy by 0.09 eV for each Co atom. Solid Co and Ga are as r²SCAN+rVV10 relaxed them.", "r²SCAN itself gives a formation energy of −0.187 eV per atom, from ferromagnetic fcc Co (space group Fm-3m, lower in r²SCAN than its usual form). From the RPA's forms of the elements it would give about −0.19.", "Cohesive energy by the RPA: 3.35 ± 0.17 eV per atom, from free atoms, without zero-point motion. For comparison, it gives 4.2 ± 0.6 for ferromagnetic hcp Co and 2.72 for α-Ga, in eV per atom.", "r²SCAN itself gives a cohesive energy of 3.50 eV per atom. On the same structure as the RPA, exact exchange alone gives −1.1 eV per atom, so that without correlation the crystal wouldn't be bound."], "on_the_method": {"uncertainty_of_the_calculation": {"formation energy": "0.04 eV per atom", "cohesive energy": "0.17 eV per atom"}}}, "run_times": {"this_calculation": ["Choice of k-meshes: 1 s on 4 vCPUs (AMD EPYC).", "VASP, r²SCAN ground state (16 atoms, 12×12×12 k-mesh): 36 min on 16 vCPUs (AMD EPYC).", "VASP, RPA@r²SCAN total energy with its ground state (16 atoms, 4 k-points, 540 eV cutoff, all bands, 360 eV response cutoff): 6.7 h on 32 vCPUs (Intel Xeon).", "VASP, EXX@r²SCAN energy with its ground state, 2 runs (16 atoms, 2×2×2 k-mesh): 4.5 to 12 min each on 16 vCPUs (AMD EPYC).", "VASP, RPA@r²SCAN total energy at reduced cutoffs with its ground state (16 atoms, 4 k-points, 400 eV cutoff, bands to 220 eV, 150 eV response cutoff): 20 min on 16 vCPUs (AMD EPYC).", "VASP, RPA@r²SCAN total energy at reduced cutoffs with its ground state, 2 runs (16 atoms, 400 eV cutoff, bands to 220 eV, 150 eV response cutoff): 45 min (12 k-points) and 61 min (3×3×3 k-mesh) on 32 vCPUs (AMD EPYC).", "Together these used 290 vCPU-hours."]}}